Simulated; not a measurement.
{"formula": "HoCuP2", "space_group": "P4/nmm", "property": "Seebeck coefficient against doping and temperature", "of": {"carriers": "holes"}, "method": {"name": "Boltzmann equation at a constant relaxation time, on r²SCAN's bands with spin–orbit coupling", "program": "VASP 6.6.1 and BoltzTraP2 26.3.1", "known_error": "In our tests on six undoped semimetals at 300 K, it had the wrong sign in four, and missed the measured coefficients by 9 to 177 μV/K. In later tests with our DFT code on ScAs and WSi₂, whose bands overlap by over 1 eV, it had the right signs, and missed their small coefficients by up to 7 μV/K. Our only test on a doped crystal whose bands overlap by over 0.1 eV in r²SCAN was Cu₃SbSe₄, which is really a semiconductor, and there it missed measured coefficients by up to 340 μV/K."}, "notes": ["The bands are VASP's, with its own PAW files, since our DFT code can't give spin–orbit coupling with the PAW files that we made to hold 4f in the core. So their gap without the coupling can differ from the ground state's.", "Each mass is that of one parabolic band with as many holes and the same conductivity or Seebeck coefficient. Those are of the holes alone, and count the undoped crystal's own among them.", "While one sign of carrier conducts, the coefficient depends on how the relaxation time changes with energy, and not on its length. The second set of values has scattering in proportion to the density of states, which in doped crystals missed measurements by more, nearly always falling short, and sometimes had the wrong sign. Among undoped semimetals it had the measured sign in CoSi, NbP, NbAs, TaAs and ScAs, but on r²SCAN's bands not in Fe₂VAl.", "Doping only moves the Fermi level in the static crystal's bands, which is crude at 10²¹ per cm³. Phonon drag and polarons are left out, and whether the crystal can be so doped or so heated isn't calculated.", "The remaining notes are on the crystal's structure and ground state.", "A real form can lie above another if it is made at high pressure or temperature. DFT can also misrank two forms, as r²SCAN puts rutile above anatase, and hcp Co above bcc.", "Ho is calculated as trivalent, with its 4f electrons held in the core, so their moment and levels are left out. Its PAW file is pslibrary's, regenerated with an added f projector that was set by agreement with VASP."], "caution": "Some of these results are doubtful; see the notes after them.", "values": {"seebeck_coefficient_microvolt_per_K": null}, "structure": {"origin_choice": 2, "cell": {"a": 3.696, "c": 9.693}, "sites": [["Ho", "2c", 0.25, 0.25, 0.2689], ["Cu", "2a", 0.75, 0.25, 0], ["P", "2b", 0.75, 0.25, 0.5], ["P", "2c", 0.25, 0.25, 0.8456]], "relaxed_in": "r²SCAN", "starting_structure": "a calculated one from the Materials Project"}, "ground_state": {"method": "r²SCAN", "program": "our DFT code", "energy_above_hull_meV_per_atom": 22, "magnetic_order_without_4f_moments": "none"}, "notes_on_the_results": {"notes": ["The interpolation misses further points by about 17 meV, which is more than our check allows. So the figures are only a guide, and aren't counted as this crystal's values.", "The undoped crystal's own electrons and holes change the coefficient by 10 μV/K or more up to 10²¹ per cm³ at 300 K, up to 10²¹ at 600 K and up to 10²¹ at 900 K, and the second set's often at heavier doping and lower temperature too. Those values, of which some even have their sign reversed, hang on the overlap, and on giving electrons and holes the same relaxation time. r²SCAN can close a real gap.", "The bands have an overlap of 1.14 eV, against an overlap of 0.97 eV without spin–orbit coupling. A narrow gap or an overlap can change much with the method, and these results with it. The 4f electrons of Ho are held in the core. That leaves out their moments, which would scatter the carriers, and their levels, which may lie in the gap and trap them.", "Within 0.3 eV of their top, the valence bands have maxima at Z (one valley) and at a point near k = (0, 0, 0.31) (2 valleys, 0.03 eV lower). Here k is in the reciprocal axes of the conventional cell. Valleys with a barrier of under 15 meV between them count as one.", "BoltzTraP2 interpolated the bands from 694 k-points that symmetry leaves distinct, and misses further points in and around the overlap by about 17 meV.", "If the real crystal has a gap, even HSE06 may leave it too narrow or closed, since the structure was relaxed without one, which can move the bonds that set it.", "The undoped values hang on the overlap, and the coefficient above all on the assumption that electrons and holes have the same relaxation time.", "The values without an axis are for grains of all orientations side by side. It can conduct under 5% as well along c as it does at best, so the coefficient there is of little use, and a few carriers of the other sign can set it.", "No doping that was calculated gives the coefficient the carriers' own sign, so they have no power factor.", "The remaining notes are on the crystal's structure and ground state.", "Another structure of this formula, one built by analogy in space group Pnma, lies 15 meV per atom below the crystal."]}, "run_times": {"this_property": ["VASP, r²SCAN single point, 2 runs (8 atoms): 21 s (32 k-points, light settings) and 94 s (324 k-points) on 4 vCPUs (Intel Xeon).", "VASP, r²SCAN single point with band energies (8 atoms, 324 k-points, bands at 101 k-points): 4.2 min on 4 vCPUs (AMD EPYC).", "VASP, r²SCAN+SOC single point with band energies, 4 runs (8 atoms, 384 k-points): from 8.6 min (bands at 40 k-points) to 25 min (bands at 267 k-points) on 16 vCPUs (AMD EPYC), summing to 77 min.", "BoltzTraP2, band interpolation and Boltzmann transport (8 atoms, 18 bands, 694 irreducible k-points): 24 s on 4 vCPUs (AMD EPYC).", "BoltzTraP2, band interpolation and search for valleys (8 atoms, 18 bands, 694 irreducible k-points): 18 s on 4 vCPUs (AMD EPYC).", "Together these used 21 vCPU-hours."]}}